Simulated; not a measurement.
{"material": "A free film of β (C2/m) Ga2O3 with (100) faces, 6 layers of cations thick, in a 2×1 cell, at its crystal's own lattice, with 1 × (3 O replaced by 2 N) on each face of the cell", "series": ["A free film of β (C2/m) Ga2O3 with (100) faces, 6 layers of cations thick, in a 2×1 cell, at its crystal's own lattice, with both faces ended alike. What changes is the ending."], "method": "Plane-wave PAW DFT in VASP 6.6.1, with static nuclei and a 600 eV cutoff, on a neutral periodic film of Ga24O30N4 with 14 Å of vacuum and a dipole correction. It was cut from the crystal's r²SCAN+rVV10 structure (indexed on a cell of 12.246, 3.042 and 5.813 Å at 90.0°, 103.8° and 90.0°), with a face of 6.084 × 5.813 Å at 90.0°. Energies are on a 3×3 k-mesh. Levels are on a 3×4 one with Γ, which can miss a band's edge, and so are HSE06's energies, as differences from r²SCAN+rVV10's. One-shot HSE06 is HSE06's energy and levels on r²SCAN+rVV10's orbitals, without self-consistency. There is no vibrational energy, substrate or electrode. The learned potential PET-MAD, with an electrostatic term of ours, relaxed 663 arrangements of a face on 2 cuts of the crystal, with the inside held, and then 50 whole films. It also relaxed 6 starts made from the forms that like films take at another thickness or strain, in a smaller cell or in a like compound. With steps from PET-MAD, r²SCAN+rVV10 relaxed 3 structures, and this is the lowest that keeps the phase. The others ended +0.16 and +0.30 eV from it. No larger cell was searched, and no other phase unless this film or a like one fell into it. Its cations were cut only as they can be in the face's smallest cell. Every atom was free, with no symmetry. The other functionals' values are single points on that structure and on its crystal's. By our own marks, a film keeps its phase if at most a twentieth of its middle layers' bonds break, as few are new, and as vectors they lie within 0.35 Å of the crystal's on average. A bond that moves by over 1.2 Å counts as broken.", "known_errors": ["We have no measured energy for this sort of ending.", "The crystals' ionisation energies in HSE06, one-shot or self-consistent, against 9 from photoemission on oxides and GaN: 7% off on average (our mark is 10%), and 3 are too large in size; the changes between them are 71% off (mark 50%), and 24 of 27 go the right way. This missed our marks.", "A search with twice the effort, from another seed, found a lower form, by over 0.02 J/m², in 3 of 34 films with an ending or moved ions that keep their phase. The largest gain was 0.09 J/m², or 8% of their mean surface energy.", "The records give the forms so found, but a film with no such start may have missed as much.", "In PBEsol, Quantum ESPRESSO's energies for each area differ from VASP's by 1.1% on average, in 82 of our bare films.", "On average over the 11 of our bare Ga2O3 films that had both, one-shot HSE06 differs from self-consistent HSE06 by 0.3% in the energy for each area, +0.09 eV (+1.2%) in the ionisation energy and +0.02 eV (+0.5%) in the gap."], "thickness_at_the_crystal's_density_nm": 1.78, "r²SCAN+rVV10_phase": "Of the 56 bonds that its middle has as cut, it has broken 0, and it has made 0 new. As vectors they lie 0.03 Å from the crystal's. The coordination there is 4.9. So it keeps its phase.", "energies": {"about": "The film's energy over that of its crystal and the gases, for the area of its two faces, so it's their mean. The cell takes up 4 NH3 and gives off 6 H2O, as free molecules at 0 K.", "surface_energy_J_per_m2": {"r²SCAN+rVV10": 3.036, "r²SCAN": 2.764, "PBEsol": 2.402, "LDA": 2.766, "one-shot HSE06": 2.42, "spread_as_percent_of_the_main_value": 21}, "the_compound's_usual_phase": "β (C2/m)", "the_film's_energy_over_that_phase's_crystal_and_the_gases_meV_per_cation": {"r²SCAN+rVV10": 558.5, "r²SCAN": 508.5, "PBEsol": 441.9, "LDA": 508.8, "one-shot HSE06": 445.2}, "coverage": "2.83 × (3 O replaced by 2 N) per nm²", "energy_of_the_change_from_the_bare_film_eV": {"for": "each (3 O replaced by 2 N)", "r²SCAN+rVV10": 4.741, "r²SCAN": 4.615, "PBEsol": 4.001, "LDA": 4.397, "one-shot HSE06": 4.155, "methods_agree_on_the_sign": "yes"}}, "r²SCAN+rVV10_stress": {"about": "The film's stress beyond its crystal's, as the mean of its two faces. It's positive where a face would shrink, and x is along the cell's first axis.", "surface_stress_N_per_m": {"xx": 0.6, "yy": -2.46, "xy": 0.0}}, "levels_eV": {"the_top's_vacuum_over_the_bottom's": {"r²SCAN+rVV10": 0.0, "r²SCAN": 0.0, "PBEsol": 0.0, "LDA": 0.0}, "about_the_edges": "Against the vacuum beside each face. The film's own edges are its last filled and first empty levels, wherever in the film they lie. The crystal's edges are those of the bulk, placed by the mean potential at the middle layers' cations, so they leave out surface states and confinement.", "the_film's_own_edges": {"r²SCAN+rVV10": {"top": {"ionisation_energy": 6.57, "electron_affinity": 4.92}, "bottom": {"ionisation_energy": 6.57, "electron_affinity": 4.92}, "gap": 1.64}, "one-shot HSE06": {"top": {"ionisation_energy": 7.25, "electron_affinity": 4.61}, "bottom": {"ionisation_energy": 7.25, "electron_affinity": 4.61}, "gap": 2.64}}, "the_crystal's_edges": {"r²SCAN+rVV10": {"top": {"ionisation_energy": 8.08, "electron_affinity": 5.14}, "bottom": {"ionisation_energy": 8.08, "electron_affinity": 5.14}, "gap": 2.94}, "one-shot HSE06": {"top": {"ionisation_energy": 8.93, "electron_affinity": 4.81}, "bottom": {"ionisation_energy": 8.93, "electron_affinity": 4.81}, "gap": 4.12}}, "change_in_the_crystal's_ionisation_energy_from_the_bare_film_as_the_faces'_mean": {"r²SCAN+rVV10": 0.75, "one-shot HSE06": 0.75, "methods_agree_on_the_sign": "yes"}}, "r²SCAN+rVV10_structure": {"about": "Coordinations are Hoppe's effective ones, with their weighted bond lengths. An anion's charge is Bader's, with its hydrogens'. A face's anions are those down to 1.2 Å under its outer layer of cations.", "space_group_within_0.05_A": "P2_1/m", "its_cut_leaves_two_like_faces": true, "the_crystal": {"coordination": 4.9, "bond_A": 1.931, "bader_charge_e": 1.95, "anions": ["8 O on 3 cations at 1.89 Å, -1.30 e", "4 O on 4 cations at 2.01 Å, -1.31 e"]}, "layers_of_cations_from_the_top": {"coordination": [3.6, 4.9, 4.9, 4.9, 4.9, 3.6], "bond_A": [1.886, 1.93, 1.931, 1.93, 1.93, 1.886], "bader_charge_e": [1.74, 1.95, 1.95, 1.95, 1.95, 1.74]}, "spacings_between_them_A": [2.937, 2.974, 2.969, 2.972, 2.936], "their_changes_from_the_crystal's_percent": [-1.2, -0.1, -0.1, -0.1, -1.2], "each_face's_anions_and_any_foreign_ones_inside": {"top": ["2 N on 3 cations at 1.87 Å, -1.49 e", "1 O on 3 cations at 1.89 Å, -1.31 e"], "bottom": ["2 N on 3 cations at 1.87 Å, -1.49 e", "1 O on 3 cations at 1.89 Å, -1.31 e"]}, "cell_A": [[6.084, 0.0, 0.0], [0.0, 5.813, 0.0], [0.0, 0.0, 30.4]], "fractional_positions": {"N": "0.2531 0.6834 0.7700; 0.7531 0.3310 0.7654; 0.2536 0.6538 0.2345; 0.7536 0.3014 0.2300", "O": "0.2532 0.2320 0.7615; 0.9991 0.9721 0.6989; 0.5068 0.9719 0.6988; 0.0043 0.4873 0.6922; 0.5016 0.4872 0.6922; 0.7529 0.2085 0.6349; 0.2529 0.2077 0.6295; 0.2528 0.7636 0.6277; 0.7529 0.7691 0.6269; 0.5040 0.9681 0.5677; 0.0017 0.9681 0.5677; 0.0017 0.5191 0.5651; 0.5034 0.5191 0.5651; 0.2527 0.2363 0.5017; 0.7526 0.2364 0.5015; 0.2527 0.7496 0.4984; 0.7527 0.7498 0.4982; 0.0036 0.4669 0.4348; 0.5020 0.4670 0.4348; 0.0042 0.0179 0.4323; 0.5019 0.0179 0.4323; 0.2533 0.2163 0.3730; 0.7533 0.2219 0.3722; 0.7535 0.7778 0.3705; 0.2535 0.7769 0.3651; 0.0022 0.4981 0.3078; 0.5048 0.4981 0.3078; 0.0075 0.0131 0.3011; 0.4996 0.0131 0.3011; 0.7537 0.7528 0.2385", "Ga": "0.4748 0.4659 0.7577; 0.0314 0.4657 0.7577; 0.2529 0.9459 0.7361; 0.7529 0.1111 0.7213; 0.7529 0.5022 0.6591; 0.2529 0.4844 0.6584; 0.5005 0.0007 0.6345; 0.0053 0.0008 0.6345; 0.2525 0.7286 0.5620; 0.7525 0.7305 0.5615; 0.5027 0.2426 0.5358; 0.0025 0.2425 0.5358; 0.5026 0.7435 0.4641; 0.0028 0.7435 0.4641; 0.2527 0.2559 0.4384; 0.7527 0.2573 0.4380; 0.5059 0.9846 0.3655; 0.0010 0.9846 0.3655; 0.7535 0.5012 0.3416; 0.2535 0.4833 0.3409; 0.2535 0.8737 0.2787; 0.7535 0.0389 0.2638; 0.5319 0.5189 0.2423; 0.9754 0.5189 0.2423"}}, "run_times": ["a search of the faces with the learned potential PET-MAD, 6 runs (30 to 58 atoms): 122 to 265 s each on 16 vCPUs (AMD EPYC).", "relaxations with the learned potential PET-MAD, 4 runs (30 to 58 atoms): 22 to 34 s each on 8 vCPUs (AMD EPYC, Intel Xeon).", "a film's PBEsol single point in Quantum ESPRESSO (30 atoms): 456 s on 16 vCPUs (AMD EPYC).", "a crystal's PBEsol single point in Quantum ESPRESSO (10 atoms): 83 s on 8 vCPUs (AMD EPYC)."]}